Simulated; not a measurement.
{"formula": "Y5Ru", "space_group": "P4/mmm", "property": "orbital make-up of the electronic states", "method": {"name": "r²SCAN, with Löwdin's projections of the states", "program": "our DFT code", "known_error": "In our tests on 61 crystals, our DFT code and VASP agreed within 0.05 eV on a centre and 1 point on a share nine times in ten, but another choice of orbitals often changes a share by 10 to 60% of itself, and typically moves a centre by 0.1 eV, or by 0.3 for an early metal's d and 0.7 for a metal's p."}, "notes": ["Our DFT code projects the states on free atoms' orbitals, made orthogonal by Löwdin's method, and our own script averages over energy, so counts and shares are approximate.", "A shell's centre is the mean energy of the middle 80% of its filled states, over all its element's atoms, and its marks are the means around their 10% and 90% points. Its count includes its share of the bonds, so a formally empty shell has one too.", "Energies are from the Fermi level, and states are counted down to −12 eV, or −17 for Y 4d. A shell may have gaps between its marks, so its centre is a mean and needn't be a level. Weight in a distant band can pull a mark far out, and the centre too.", "Densities of states are of both spins, and are converged to about 5%, except beside narrow peaks and in dips. Those at the Fermi level are averaged over about 0.1 eV, so beside a steep edge they take in its tail.", "The rest of the states lies in shells that aren't named, such as most elements' outer s, or in no orbital, as between the atoms. Most metals' empty p shells aren't projected on, so their neighbours' counts and shares take in part of that weight.", "The d shell of Y is wide enough to take in part of the neighbours' states, so its weight in the filled states and at the Fermi level can be too high."], "caution": "The crystal's structure or ground state is in some doubt; see the notes after the results.", "structure": {"cell": {"a": 3.507, "c": 14.148}, "sites": [["Y", "1a", 0, 0, 0], ["Y", "2g", 0, 0, 0.3859], ["Y", "2h", 0.5, 0.5, 0.179], ["Ru", "1d", 0.5, 0.5, 0.5]], "relaxed_in": "r²SCAN", "starting_structure": "a calculated one from the Alexandria database"}, "values": {"filled_shells": {"Y 4d": {"electrons_per_atom": 2.0, "centre_eV": -1.31, "lower_mark_eV": -2.7, "upper_mark_eV": -0.4}, "Ru 4d": {"electrons_per_atom": 7.5, "centre_eV": -2.01, "lower_mark_eV": -2.9, "upper_mark_eV": -1.2}}, "states_at_the_fermi_level_per_eV_per_atom": 0.78, "mean_states_per_eV_per_atom_in_ranges_from_the_fermi_level": {"−1.5 to 0 eV": 0.95, "−0.3 to 0 eV": 0.51, "0 to 0.3 eV": 1.13, "0 to 1.5 eV": 1.29}, "shares_at_the_fermi_level_percent": {"Y 4d": 79, "Ru 4d": 6, "the rest": 16}, "states_at_the_fermi_level_per_eV_per_atom_of_its_element": {"Y 4d": 0.74, "Ru 4d": 0.26}}, "ground_state": {"method": "r²SCAN", "program": "our DFT code", "energy_above_hull_meV_per_atom": 101, "magnetic_order": "antiferromagnetic"}, "notes_on_the_results": {"notes": ["Within 1.5 eV of the Fermi level the density of states, per eV and atom and averaged over about 0.1 eV, is highest (1.62) at +0.40 eV. Within 1.5 eV of the Fermi level it is lowest (0.47) at −0.15 eV.", "The remaining notes are on the crystal's structure and ground state.", "DFT often gives a metal weak moments that the real one lacks, so this one's may not be real.", "Against the structure on which the magnetic orders were first compared, the lowest one's relaxation strains the crystal by up to 2.1% and shifts atoms by up to 0.07 Å."]}, "run_times": {"this_property": ["Our DFT code, r²SCAN single point with density of states, 2 runs (6 atoms, 300 k-points, 1,805-point k-mesh for the density of states, spin-polarised): 41 to 58 s each on 16 vCPUs."]}}